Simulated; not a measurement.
{"step": "N–H + H on an anion → bare N + H₂, in a cell of charge +1", "site": "a dangling bond on N, backed by three Ga", "place": "1.0 Å into the Al₀.₂₅Ga₀.₇₅N from interface 2, the N face, (000-1), of Al₀.₂₅Ga₀.₇₅N under SiO₂", "stack": "SiO₂ on the polar faces of Al₀.₂₅Ga₀.₇₅N", "series": ["the step X–H + H on an anion → bare X + H₂, in a cell of charge +1 (X is the site's own atom), at the dangling bonds in a stack of SiO₂ on the polar faces of Al₀.₂₅Ga₀.₇₅N"], "model": "The clean cell has 266 atoms and is 11.5 × 11.5 Å in the plane. It repeats 12 Å of Al₀.₂₅Ga₀.₇₅N and 13 Å of amorphous SiO₂, with no vacuum. In the plane the Al₀.₂₅Ga₀.₇₅N has r²SCAN's lattice constant of GaN (a = 3.184 Å). About a quarter of each plane's cations are Al, at random, but its band edges are an ordered alloy's. The film is one small, fully bonded network of about 2.3 g/cm³, which stands in for the glass. Interface 1 has nine Ga–O and three Al–O bonds to the film. Interface 2 has seven N–Si and four N–Ga bonds to the film, with four Ga atoms in the film beside it. Both faces' bonding was chosen by counting electrons, to fill every bond and to offset the crystal's polarisation. The cell has one threefold Al atom and three threefold O atoms. The cell began with the bonds of a model of SiO₂ on the polar faces of GaN. That is one of 48 networks that were annealed by switching bonds under a model of springs, with six H atoms on chosen sorts of site. The learned potential PET-MAD relaxed the lowest, and r²SCAN chose among eight for a low energy, a clean gap, a small field in the channel and a usual density. The cell was aged until 47 anneals and pushes with PET-MAD proposed nothing that r²SCAN put 0.01 eV lower. r²SCAN then relaxed its atoms and its period. A real interface has many local structures, and this is only one.", "method": "Plane-wave PAW DFT in our DFT code, with waves that fade out about a cutoff of 510 eV and end at 561, the one k-point (¼, ¼, ¼) and 0.01 eV of Gaussian smearing. A model of springs sketched routes for this step, with its possible partners and the sides from which they meet. PET-MAD and another learned potential followed those, and proposed 2 routes. The meta-GGA r²SCAN took a single point at each one's top, and relaxed the ends of each, with all atoms free in a fixed lattice. It ran a climbing-image nudged elastic band of five inner images on 1 of them. The values in the screened hybrid HSE06 and the double range-separated hybrid HISS are single points on r²SCAN's structures. A charge's periodic images are removed by this study's own solution of Komsa and Pasquarello's model for layered dielectrics. A band edge is the bulk's in the same functional, lined up by the potential in its layer. Every functional's start, top and end were solved with a search for lower electronic states. This is one step at one site of one model, and another mechanism can be lower. The energies have no vibrations, tunnelling or temperature.", "known_errors": "Against 10 measured activation energies of H₂'s reaction with dangling bonds and of the H's loss, with zero-point terms, HSE06 was 0.35 eV off on average (16% of their size). That missed our marks, but beat predicting no change between like cases. The others' mean misses were: HISS 0.36 eV (17%), r²SCAN 0.39 eV (18%). At the Si and Ge of a channel, its barriers counted from H₂ in the gas were on average 0.33 eV too low (21%), and its energies to free an H atom 0.48 eV too high (18%). Some of the measured barriers count from H₂ dissolved in the oxide, which could move that first error by 0.1 eV (6%) either way. Those are all in Si, SiGe, SiC or SiO₂, and no other material's, passivant's or step's energy was checked. This stack's HSE06 barrier for holes from Al₀.₂₅Ga₀.₇₅N into amorphous SiO₂, at its (0001) face, is 2.27 eV (70%) under one laboratory's measurement. In 162 cases drawn at random, a wider search from another seed found a top over 0.1 eV lower in r²SCAN for 11, by up to 1.05 eV (65% of its barrier). In 124 cases, VASP's r²SCAN barrier on the same structures differed by 0.01 eV on average (0.9%). A site alone was relaxed once from the clean stack's structure, with no search for lower forms. ", "notes": ["The hybrids' values are single points on r²SCAN's path.", "In HSE06, HISS and r²SCAN the top has a hole in the stack's own bands, or on atoms further from the site. Its energy then may depend on this thin cell, so no barrier or reaction energy uses it.", "In HSE06, HISS and r²SCAN the end has a hole in the stack's own bands, or on atoms further from the site. Its energy then may depend on this thin cell, so no barrier or reaction energy uses it."], "conventions": "The reaction energy is the end's less the start's. Each is this route's own local minimum, with the reactants or the products side by side, and their lowest form can lie well under it. Atoms keep their numbers in the clean stack, but for added ones and the site's own H, which follow those, and z runs across the layers. Each near atom is given in one periodic image, so a bond may cross the cell's edge. An IAO charge is an atom's charge in our DFT code's intrinsic atomic orbitals. This thin cell's gap is wider than the bulk's, so it can hold a carrier on atoms that it would leave in a thick layer.", "bonds_in_r²SCAN": {"broken": ["N4–H267", "O170–H268"], "formed": ["H267–H268"]}, "eV over the neutral dangling bond alone, H₂ in the gas and a hole at the valence edge of Al₀.₂₅Ga₀.₇₅N": {"start": {"HSE06": -5.08, "HISS": -5.5, "r²SCAN": -4.29}}, "paths": {"r²SCAN": {"note": "These energies are of the electronic state that the band followed. With the atoms unmoved, the search for lower states lowered the top by 0.26 eV and the end by 0.38 eV. Only the start, top and end were searched.", "distance_along_it_angstrom": [0.0, 0.22, 0.95, 1.64, 2.26, 2.9, 3.93], "uncorrected_energy_eV": [0.0, 0.01, 0.36, 1.26, 4.46, 5.71, 5.58], "lengths_angstrom": {"N4–H267": [1.02, 1.02, 1.01, 1.01, 1.07, 1.67, 2.32], "O170–H268": [0.99, 0.99, 0.97, 0.99, 1.72, 2.23, 2.56], "O213–H268": [3.31, 3.25, 2.87, 2.73, 2.51, 2.43, 2.64], "H267–H268": [2.89, 2.8, 2.2, 1.67, 1.28, 0.8, 0.75]}}}, "hydrogen's_vibrations_in_r²SCAN": {"moving_atoms_with_all_others_held": ["H267", "H268"], "harmonic_modes_per_cm": {"start": [743, 923, 1031, 1154, 3185, 3366], "top": ["396i", 617, 728, 786, 1071, 3150], "end": [373, 536, 607, 658, 844, 4265]}, "zero_point_energy_to_add_eV": {"barrier": {"H": -0.251, "D": -0.178}, "reverse_barrier": {"H": -0.058, "D": -0.041}, "reaction_energy": {"H": -0.193, "D": -0.137}}}, "electrons_in_HSE06": {"gap of Al₀.₂₅Ga₀.₇₅N, eV": 3.72, "start": {"iao_charges": {"H267": 0.3, "H268": 0.42, "N4": -0.83, "O213": -0.91}}, "top": {"iao_charges": {"H267": 0.04, "H268": 0.06, "N4": -0.61, "O213": -0.89}, "hirshfeld_spins": {"N4": 0.62}}, "end": {"iao_charges": {"H267": -0.05, "H268": 0.09, "N4": -0.58, "O213": -0.89}, "hirshfeld_spins": {"N4": 0.72, "O171": 0.18, "O158": 0.12}}}, "ends_in_r²SCAN": {"start": [{"atom": "H267", "bonds_angstrom": {"N4": 1.016}}, {"atom": "H268", "bonds_angstrom": {"O170": 0.989}}, {"atom": "N4", "bonds_angstrom": {"H267": 1.016, "Ga18": 1.917, "Ga20": 1.921, "Ga17": 1.928}, "bond_angles_degrees": [101.6, 103.7, 107.5, 111.3, 114.5, 116.4]}, {"atom": "O213", "bonds_angstrom": {"Si205": 1.614, "Si186": 1.659}, "bond_angles_degrees": [150.4]}], "end": [{"atom": "H267", "bonds_angstrom": {"H268": 0.745}}, {"atom": "H268", "bonds_angstrom": {"H267": 0.745}}, {"atom": "N4", "bonds_angstrom": {"Ga17": 1.895, "Ga20": 1.895, "Ga18": 1.912}, "bond_angles_degrees": [114.9, 116.3, 120.7]}, {"atom": "O213", "bonds_angstrom": {"Si205": 1.606, "Si186": 1.663}, "bond_angles_degrees": [148.2]}]}, "near_atoms_in_r²SCAN_angstrom": {"start": {"H268": [1.05, 0.74, -1.52], "H267": [1.22, -0.75, 0.95], "H175": [-1.95, -0.09, 0.83], "O170": [1.42, 1.37, -0.84], "O162": [-1.13, 1.89, -0.63], "Si209": [0.27, 2.3, -0.05], "O213": [0.26, -2.2, -0.22], "N4": [1.13, -0.77, 1.96], "O244": [0.56, -0.81, -2.36], "Si186": [1.4, -1.7, -1.32], "Ga18": [-0.22, 0.5, 2.45], "O171": [2.54, -0.83, -0.55], "N2": [-1.97, -0.06, 1.86], "O167": [-2.32, -1.94, -0.42], "Si205": [-1.16, -2.89, 0.12], "Ga169": [3.22, 0.88, -0.17], "Ga17": [0.75, -2.62, 2.35], "N1": [-1.11, -3.04, 1.87], "Ga20": [2.91, -0.3, 2.51], "O158": [1.97, -3.09, -1.84], "O248": [-0.42, 0.65, -4.07], "O216": [-1.46, -4.44, -0.25], "Ga157": [2.6, -3.96, -0.38], "N32": [0.73, -2.6, 4.31], "Ga49": [1.13, -0.8, 4.97]}, "top, those over 0.1 Å from the start": {"H268": [0.0, 0.0, 0.0], "H267": [0.44, -0.33, 0.58], "O170": [1.53, 1.43, -0.75], "O213": [0.32, -2.4, -0.2], "N4": [1.08, -0.76, 2.07], "O244": [0.42, -0.96, -2.32], "O158": [2.06, -3.03, -1.87]}, "end, those over 0.1 Å from the start": {"H268": [-0.51, 0.02, -0.36], "H267": [-0.1, -0.3, 0.17], "O170": [1.54, 1.48, -0.8], "O162": [-1.09, 1.98, -0.67], "Si209": [0.36, 2.3, -0.13], "O213": [0.3, -2.48, -0.2], "N4": [1.14, -0.79, 2.07], "O244": [0.39, -0.97, -2.32], "Si186": [1.33, -1.68, -1.24], "O171": [2.4, -0.86, -0.3], "Ga169": [3.13, 0.95, -0.16], "O158": [2.13, -2.93, -1.84], "O216": [-1.56, -4.49, -0.2]}}, "run_times": ["r²SCAN relaxation in our DFT code (266 atoms): 43 s on 16 vCPUs (AMD EPYC).", "r²SCAN single point with a search for lower states in our DFT code, 5 runs (265 to 267 atoms): 146 to 1,004 s each on 16 vCPUs (AMD EPYC, AMD EPYC 9755, Intel Xeon, Intel Xeon 6975P-C).", "sketches of the reaction's routes from a model of springs: 4 s on 2 vCPUs (AMD EPYC).", "searches for saddles and their ends with a learned potential, and not DFT (267 atoms): 133 s on one shared H100.", "r²SCAN single point in our DFT code, 2 runs (267 atoms): 88 to 96 s each on 16 vCPUs (Intel Xeon).", "r²SCAN relaxation of a reaction's end in our DFT code, 5 runs (265 to 267 atoms): 100 to 436 s each on 16 vCPUs (AMD EPYC, Intel Xeon).", "search of the reaction's routes with the learned potential PET-MAD (267 atoms): 1,425 s on 16 vCPUs (AMD EPYC).", "r²SCAN elastic band in our DFT code (267 atoms): 1,558 s on 16 vCPUs (Intel Xeon).", "HSE06 single point with a search for lower states in our DFT code, 4 runs (265 to 267 atoms): 771 to 3,219 s each on 32 vCPUs (AMD EPYC, AMD EPYC 9755, Intel Xeon).", "HSE06 single point with a search for lower states in our DFT code (266 atoms): 38 s on one H100.", "HISS single point with a search for lower states in our DFT code, 4 runs (265 to 267 atoms): 764 to 4,603 s each on 32 vCPUs (AMD EPYC, Intel Xeon).", "HISS single point with a search for lower states in our DFT code (266 atoms): 54 s on one H100.", "r²SCAN displacements of hydrogen in our DFT code, 3 runs (267 atoms): 326 to 812 s each on 16 vCPUs (AMD EPYC, AMD EPYC 9755, Intel Xeon)."]}